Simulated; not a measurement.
{"formula": "Co3C", "space_group": "Pnma", "property": "plasma frequency and Fermi velocity", "method": {"name": "r²SCAN", "program": "The DFT code and BoltzTraP2 26.3.1", "known_error": "In our tests on 28 metals, its plasma frequencies missed the measured ones by 13% in the median and were mostly too high, most of all in the magnets Fe and FeSn, at 1.7 and 2.6 times the measured."}, "notes": ["BoltzTraP2 interpolated the bands from 616 irreducible k-points. The sums over the Fermi surface are at 300 K, without spin–orbit coupling. The plasma frequency is Drude's, unscreened. All electrons are taken to have one mean free path λ, which isn't calculated. Correlations that make electrons heavier are left out.", "These are the figures of the magnetic order that is given, and can change much with that order.", "The remaining notes are on the crystal's structure and ground state.", "r²SCAN puts the magnetic metals Cr, Fe and Co too low in energy beside many of their compounds, so one that has been made can seem unstable, most of all where that element is among its competing phases.", "r²SCAN can give a metal moments that are too large, or that the real one lacks, and can choose the wrong order."], "caution": "The crystal's structure or ground state is in some doubt; see the notes after the results.", "values": {"plasma_frequency_eV": 3.31, "rms_fermi_velocity_1e5_m_per_s": 2.14, "resistivity_times_mean_free_path_1e-16_ohm_m2": 12.5, "lowest_plasma_frequency_eV": 3.2, "highest_plasma_frequency_eV": 3.46, "resistivity_times_mean_free_path_along_best_axis_1e-16_ohm_m2": 11.7, "resistivity_times_mean_free_path_along_worst_axis_1e-16_ohm_m2": 14.1, "spin_polarisation_of_current_percent": 54}, "structure": {"cell": {"a": 4.898, "b": 6.645, "c": 4.432}, "sites": [["Co", "4c", 0.0361, 0.25, 0.1594], ["Co", "8d", 0.1822, 0.0695, 0.6657], ["C", "4c", 0.3795, 0.25, 0.9444]], "relaxed_in": "r²SCAN", "starting_structure": "a calculated one from the Materials Project"}, "ground_state": {"method": "r²SCAN", "program": "dft", "energy_above_hull_meV_per_atom": 234, "magnetic_order": "ferromagnetic"}, "notes_on_the_results": {"notes": ["The plasma frequency is 3.46 eV along b, 3.27 along a and 3.20 along c, with a root mean square of 3.31.", "The resistivity times λ is 11.7 × 10⁻¹⁶ Ω m² along a, 12.0 along b and 14.1 along c, with a harmonic mean of 12.5.", "The mean plasma frequency is 2.90 eV for the majority spin and 1.59 eV for the minority spin, which add in squares. In these sums the two spins have 0.17 and 0.66 states per eV and atom, with root-mean-square velocities of 4.20 and 1.15 × 10⁵ m/s. With one relaxation time, the current's spin polarisation is 54%, in favour of the majority spin.", "The remaining notes are on the crystal's structure and ground state.", "Learned potentials relaxed some other structures of this formula and put them higher, and DFT didn't calculate them, so one may still be lower."]}, "run_times": {"this_property": ["r²SCAN single point with band energies, 6 runs (16 atoms, 640 k-points, spin-polarised): from 51 s (bands at 96 k-points) to 98 s (bands at 320 k-points) on 16 vCPUs (AMD EPYC), summing to 7.3 min.", "BoltzTraP2, band interpolation and Boltzmann transport, 3 runs (16 atoms): from 7 s (23 bands, 616 irreducible k-points) to 9 s (24 bands, 240 irreducible k-points) on 4 vCPUs (AMD EPYC), summing to 24 s.", "Together these used 2.0 vCPU-hours."]}}